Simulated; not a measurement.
{"formula": "Cd(C4H3N2Cl)2(SCN)2", "space_group": "P-1", "property": "effective masses", "method": {"name": "r²SCAN+rVV10 without spin–orbit coupling or phonons, as the bare bands' conductivity masses, averaged over each edge's carriers at 300 K", "program": "The DFT code and BoltzTraP2 26.3.1"}, "notes": ["A carrier's mass is the harmonic mean over directions.", "The distance to the next band is the least at one k-point, among the states within 0.1 eV of the edge.", "Values are capped at 50 mₑ. A heavier mass is only rough, and the interpolation's noise can make it far too light.", "Coordinates of k are in the reciprocal axes of the conventional cell.", "The remaining notes are on the crystal's structure and ground state.", "The gap in r²SCAN+rVV10 is typically 20 to 30% too narrow, by our tests."], "caution": "Some of these results are doubtful; see the notes after them.", "values": {"electron_mass_mₑ": 3.3, "electron_masses_by_direction_mₑ": {"at 14° from a": 1.4, "at 16° from the normal to the ac plane": 5.2, "at 4° from the normal to the ab plane": 46}, "electron_density_of_states_mass_mₑ": 3.9, "effective_density_of_conduction_states_at_300_K_per_cm3": 1.9e+20, "conduction_bottom_at": "zone-boundary point k = (0.5, 0, 0)", "distance_to_the_next_conduction_band_eV": 0.09, "hole_mass_mₑ": 6.3, "hole_masses_by_direction_mₑ": {"at 6° from a": 2.3, "at 10° from the normal to the ac plane": 23, "at 2° from the normal to the ab plane": "over 50"}, "hole_density_of_states_mass_mₑ": 12, "effective_density_of_valence_states_at_300_K_per_cm3": 1e+21, "valence_top_at": "zone-boundary point k = (0.5, 0, 0.5)", "distance_to_the_next_valence_band_eV": 0.06}, "structure": {"cell": {"a": 5.637, "b": 6.65, "c": 11.056, "alpha": 77.33, "beta": 81.14, "gamma": 73.01}, "sites": [["Cd", "1a", 0, 0, 0], ["C", "2i", 0.0388, 0.5843, 0.2246], ["C", "2i", 0.1152, 0.4401, 0.3325], ["C", "2i", 0.3053, 0.7703, 0.2501], ["C", "2i", 0.3727, 0.6264, 0.3586], ["C", "2i", 0.406, 0.2247, 0.066], ["N", "2i", 0.1356, 0.75, 0.1848], ["N", "2i", 0.2438, 0.2086, 0.0167], ["N", "2i", 0.2756, 0.4604, 0.4006], ["H", "2i", 0.0957, 0.4337, 0.8299], ["H", "2i", 0.3858, 0.9037, 0.2163], ["H", "2i", 0.5052, 0.6459, 0.4138], ["S", "2i", 0.3717, 0.7559, 0.8627], ["Cl", "2i", -0.0048, 0.2205, 0.3795]], "relaxed_in": "r²SCAN+rVV10", "starting_structure": "a measured one from the Crystallography Open Database"}, "ground_state": {"method": "r²SCAN+rVV10", "program": "dft", "energy_above_hull_meV_per_atom": 349, "magnetic_order": "none"}, "notes_on_the_results": {"notes": ["Holes, whose edge lies at the zone-boundary point k = (0.5, 0, 0.5): 2.34 mₑ at 6° from a, 23.3 at 10° from the normal to the ac plane and 250 at 2° from the normal to the ab plane, with a harmonic mean of 6.32. Their density-of-states mass, with all bands and valleys, is 11.7 mₑ. At the edge's own wavevector, the next band lies 0.24 eV lower. Among the states within 0.1 eV of the edge, that vertical distance falls to about 0.06 eV.", "The remaining notes are on the crystal's structure and ground state.", "Its volume ends 5% smaller than in the measured structure from which it began. The calculation leaves out thermal and zero-point expansion."], "on_the_method": {"known_error": "We have no test on bands as narrow as its electrons' and holes', whose masses depend strongly on the functional, and whose real carriers often hop as small polarons."}}, "run_times": {"this_property": ["r²SCAN+rVV10 single point with band energies, 5 runs (27 atoms, 24 k-points): from 13 s (bands at 74 k-points) to 24 s (bands at 320 k-points) on 16 vCPUs (AMD EPYC), summing to 93 s.", "BoltzTraP2, band interpolation and Boltzmann transport (27 atoms, 6 bands, 572 irreducible k-points): 6 s on 4 vCPUs (Intel Xeon).", "Together these used 25 vCPU-minutes."]}}